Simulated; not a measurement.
{"formula": "Tl2CaGeBr6", "space_group": "R3", "property": "band gap", "method": {"name": "HSE06, without phonons or spin–orbit coupling, but for the values that name the coupling", "program": "dft", "known_error": "In our tests on ten halides of Tl or Pb, HSE06 without spin–orbit coupling missed the measured gap by 0.3 eV on average, either way."}, "notes": ["The change that spin–orbit coupling makes to the gap is from HSE06 made self-consistent with it.", "In our tests on five halides of Tl or Pb, HSE06's gap with the coupling was 0.4 to 1.0 eV narrower than the measured one.", "Coordinates of k are in the reciprocal axes of the conventional cell."], "values": {"band_gap_eV": 3.93, "gap_type": "direct", "valence_top_at": "zone-boundary point k = (0, 0, 1.5)", "conduction_bottom_at": "zone-boundary point k = (0, 0, 1.5)", "least_direct_gap_eV": 3.93, "band_gap_with_spin_orbit_eV": 3.78, "least_direct_gap_with_spin_orbit_eV": 3.78}, "structure": {"cell": {"a": 7.816, "c": 18.601}, "sites": [["Tl", "3a", 0, 0, 0], ["Tl", "3a", 0, 0, 0.4963], ["Ca", "3a", 0, 0, 0.7284], ["Ge", "3a", 0, 0, 0.2281], ["Br", "9b", 0.0842, 0.3355, 0.3058], ["Br", "9b", 0.0896, 0.7428, 0.8071]], "relaxed_in": "r²SCAN+rVV10", "starting_structure": "a calculated one from the Alexandria database"}, "ground_state": {"method": "r²SCAN+rVV10", "program": "dft", "energy_above_hull_meV_per_atom": 55, "band_gap_eV": 3.42, "band_gap_with_spin_orbit_eV": 3.25, "magnetic_order": "none"}, "run_times": {"this_property": ["HSE06 single point with band energies, 2 runs (10 atoms, 16 k-points): 26 s (bands at 4 k-points) and 28 s (bands at 2 k-points) on 16 vCPUs (Intel Xeon).", "HSE06+SOC single point with band energies (10 atoms, 16 k-points, bands at 2 k-points): 2.3 min on 16 vCPUs (Intel Xeon).", "Together these used 51 vCPU-minutes."]}}